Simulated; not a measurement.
{"formula": "Sc2Zr3Zn2", "space_group": "R3m", "property": "relaxed structure and formation energy", "method": {"name": "r²SCAN", "program": "dft", "known_error": "On alloys and other crystals with few anions or none in our tests, it missed measured formation enthalpies by 0.05 eV per atom and volumes by 1.5% on average. Its competing phases and elements may have used any of our builds. Put on one zero, their energies agreed within 0.13 meV per atom in nine of ten, but about one magnetic run in fifty ended in another state."}, "notes": ["A learned potential took the relaxation's first steps, and DFT finished it. No distortion of lower symmetry was looked for, except any that an order of spins or orbitals brings, so the crystal may be unstable against one.", "The hull is built from a list of measured and predicted phases of these elements, in the same method. Most of those were relaxed by a learned potential and then loosely by DFT, which in a few left the potential's cell as it was.", "In our tests the cohesive energies of 22 transition metals missed by 0.4 eV per atom on average, and a compound carries its elements' errors in proportion.", "The states at the Fermi level are averaged over about 0.1 eV.", "A label such as Sc1 counts that element's sites, in the structure's order.", "The formation energy is relative to hcp Sc (ferromagnetic in r²SCAN, unlike the real metal; the moments lower that metal by about 40 meV per Sc atom), ω-Zr (lower in r²SCAN than its usual form) and hcp Zn.", "Our list of phases has no other structure of this formula, so none was compared."], "values": {"formation_energy_eV_per_atom": -0.171, "energy_above_hull_meV_per_atom": 62, "cohesive_energy_eV_per_atom": 4.18, "band_gap_eV": 0.0, "states_at_fermi_level_per_eV_per_atom": 0.3, "unenhanced_sommerfeld_coefficient_mJ_per_K2_per_mol_of_atoms": 0.71, "density_g_per_cm3": 5.66, "volume_Å3_per_atom": 20.7, "magnetic_order": "none", "dimensions_of_bonding": 3, "is_polar": true, "nearest_neighbours_Å": {"Zr–Zr": 2.79, "Sc–Zn": 2.81, "Zr–Zn": 2.83}, "neighbours": {"Sc1": "6 Zn (3 at 2.90 and 3 at 2.91 Å), 3 Sc at 3.42 Å and 5 Zr (3 at 3.43, 1 at 3.51 and 1 at 3.54 Å)", "Sc2": "4 Zn (1 at 2.81 and 3 at 3.01 Å), 7 Zr (3 at 3.19, 1 at 3.21 and 3 at 3.26 Å) and 3 Sc at 3.42 Å", "Zr1": "6 Zr (3 at 2.79 and 3 at 3.24 Å), 1 Zn at 2.83 Å and 4 Sc (3 at 3.19 and 1 at 3.54 Å)", "Zr2": "4 Zn (1 at 2.84 and 3 at 3.02 Å), 6 Zr (3 at 3.17 and 3 at 3.24 Å) and 4 Sc (1 at 3.21 and 3 at 3.43 Å)", "Zr3": "6 Zr (3 at 2.79 and 3 at 3.17 Å), 1 Zn at 2.84 Å and 4 Sc (3 at 3.26 and 1 at 3.51 Å)", "Zn1": "4 Sc (1 at 2.81 and 3 at 2.90 Å), 4 Zr (1 at 2.83 and 3 at 3.02 Å) and 3 Zn at 3.25 Å", "Zn2": "2 Zr at 2.84 Å, 6 Sc (3 at 2.91 and 3 at 3.01 Å) and 3 Zn at 3.25 Å"}, "lowest_mixture_of_other_formulas": [{"formula": "ScZn", "space_group": "Pm-3m", "share_of_atoms": 0.476, "formation_energy_eV_per_atom": -0.407, "structure_is_from": "the Materials Project"}, {"formula": "ScZr8", "space_group": "P6/mmm", "share_of_atoms": 0.429, "formation_energy_eV_per_atom": -0.02, "structure_is_by_analogy": true}, {"formula": "ZrZn", "space_group": "Pm-3m", "share_of_atoms": 0.095, "formation_energy_eV_per_atom": -0.322, "structure_is_from": "the Materials Project"}], "energy_above_that_mixture_meV_per_atom": 62}, "structure": {"cell": {"a": 4.823, "c": 21.583}, "sites": [["Sc", "3a", 0, 0, 0], ["Sc", "3a", 0, 0, 0.4255], ["Zr", "3a", 0, 0, 0.164], ["Zr", "3a", 0, 0, 0.5742], ["Zr", "3a", 0, 0, 0.8373], ["Zn", "3a", 0, 0, 0.2952], ["Zn", "3a", 0, 0, 0.7058]], "relaxed_in": "r²SCAN", "before_relaxation": {"source": "a calculated one from the Open Quantum Materials Database", "space_group": "R3m", "cell": {"a": 4.836, "c": 21.604}, "sites": [["Sc", "3a", 0, 0, 0], ["Sc", "3a", 0, 0, 0.4252], ["Zr", "3a", 0, 0, 0.1623], ["Zr", "3a", 0, 0, 0.5744], ["Zr", "3a", 0, 0, 0.8383], ["Zn", "3a", 0, 0, 0.2945], ["Zn", "3a", 0, 0, 0.7065]]}}, "notes_on_the_results": {"notes": ["No lower state came from starting with parallel or opposed spins."]}, "run_times": {"relaxation_and_ground_state": ["The learned potential PET-MAD, first guess at the structure, which DFT may not use (7 atoms): 14 s on 4 vCPUs (AMD EPYC).", "r²SCAN single point, 7 runs: from 7 s (7 atoms, 256 k-points, light settings) to 27 s (14 atoms, 128 k-points, spin-polarised, light settings) on 4 vCPUs (AMD EPYC), summing to 1.8 min.", "r²SCAN single point, 2 runs (14 atoms, 128 k-points, spin-polarised, light settings): 16 to 22 s each on 16 vCPUs (AMD EPYC).", "r²SCAN relaxation (7 atoms, 256 k-points, 6 steps): 16 s on 4 vCPUs (AMD EPYC).", "r²SCAN single point with band energies (7 atoms, 320 k-points, bands at 168 k-points): 24 s on 4 vCPUs (AMD EPYC).", "Together these used 21 vCPU-minutes."]}}